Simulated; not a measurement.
{"formula": "Ca2Nb3Ge4", "space_group": "P2_1/c", "property": "plasma frequency and Fermi velocity", "method": {"name": "r²SCAN", "program": "The DFT code and BoltzTraP2 26.3.1", "known_error": "In our tests on 28 metals, its plasma frequencies missed the measured ones by 13% in the median and were mostly too high, most of all in the magnets Fe and FeSn, at 1.7 and 2.6 times the measured."}, "notes": ["BoltzTraP2 interpolated the bands from 1290 irreducible k-points. The sums over the Fermi surface are at 300 K, without spin–orbit coupling. The plasma frequency is Drude's, unscreened. All electrons are taken to have one mean free path λ, which isn't calculated. Correlations that make electrons heavier are left out."], "structure": {"cell": {"a": 7.21, "b": 7.203, "c": 7.029, "beta": 108.97}, "sites": [["Ca", "4e", 0.3197, 0.1653, 0.4413], ["Nb", "2a", 0, 0, 0], ["Nb", "4e", 0.2371, 0.6793, 0.2489], ["Ge", "4e", 0.012, 0.1316, 0.6353], ["Ge", "4e", 0.4124, 0.5386, 0.6315]], "relaxed_in": "r²SCAN", "starting_structure": "a calculated one from the Alexandria database"}, "values": {"plasma_frequency_eV": 2.06, "rms_fermi_velocity_1e5_m_per_s": 2.32, "resistivity_times_mean_free_path_1e-16_ohm_m2": 29.8, "lowest_plasma_frequency_eV": 1.52, "highest_plasma_frequency_eV": 2.41, "resistivity_times_mean_free_path_along_best_axis_1e-16_ohm_m2": 22.5, "resistivity_times_mean_free_path_along_worst_axis_1e-16_ohm_m2": 50.9}, "ground_state": {"method": "r²SCAN", "program": "dft", "energy_above_hull_meV_per_atom": 65, "magnetic_order": "none"}, "notes_on_the_results": {"notes": ["The plasma frequency is 2.41 eV at 14° from [101], 2.14 at 12° from [10−1] and 1.52 along b, with a root mean square of 2.06. On their own k-mesh, these sums have 0.58 states per eV and atom at the Fermi level.", "The resistivity times λ is 22.5 × 10⁻¹⁶ Ω m² at 16° from [101], 27.3 at 14° from [10−1] and 50.9 along b, with a harmonic mean of 29.8."]}, "run_times": {"this_property": ["r²SCAN single point with band energies, 7 runs (18 atoms, 150 k-points): from 25 s (bands at 75 k-points) to 2.4 min (bands at 1,290 k-points) on 16 vCPUs (Intel Xeon), summing to 7.0 min.", "BoltzTraP2, band interpolation and Boltzmann transport, 4 runs (18 atoms, 7 bands): from 2 s (75 irreducible k-points) to 7 s (1,290 irreducible k-points) on 4 vCPUs (Intel Xeon), summing to 13 s.", "Together these used 1.9 vCPU-hours."]}}